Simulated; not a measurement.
{"formula": "KCdSbCl6", "space_group": "P312", "property": "Bader charges", "method": {"name": "r²SCAN+rVV10, with Bader's analysis of the density", "program": "our DFT code", "known_error": "In our tests on over 100 crystals, our DFT code's and VASP's mean charges of an element differed by 0.01 e in the median, and by about 0.3 e at most, in perchlorates, where our DFT code's match a calculation with all the electrons."}, "notes": ["A Bader charge is not an oxidation state: in a salt it's usually smaller, and in an alloy it also counts how the atoms share the space.", "Our own script averages the atoms' charges, and gives any maximum of the density on a bond between two like atoms of a non-metal or metalloid to those atoms.", "The values leave out spin–orbit coupling.", "The remaining notes are on the crystal's structure and ground state.", "The gap of a halide in r²SCAN+rVV10 is typically 25 to 35% too narrow, by our tests.", "With spin–orbit coupling a gap in r²SCAN+rVV10 is usually too narrow, so it needn't be nearer the real one than the gap without."], "structure": {"cell": {"a": 6.86, "c": 6.568}, "sites": [["K", "1a", 0, 0, 0], ["Cd", "1d", "1/3", "2/3", 0.5], ["Sb", "1f", "2/3", "1/3", 0.5], ["Cl", "6l", 0.0037, 0.3706, 0.2698]], "relaxed_in": "r²SCAN+rVV10", "starting_structure": "a calculated one from the Alexandria database"}, "values": {"mean_charges_e": {"K": 0.87, "Cd": 1.23, "Sb": 1.71, "Cl": -0.64}, "mean_basin_volumes_Å3": {"K": 21.7, "Cd": 15.8, "Sb": 18.7, "Cl": 34.2}}, "ground_state": {"method": "r²SCAN+rVV10", "program": "our DFT code", "energy_above_hull_meV_per_atom": 40, "magnetic_order": "none"}, "notes_on_the_results": {"notes": ["The basins leave out 2% of the cell, where the density is under 0.001 electrons per bohr³."]}, "run_times": {"this_property": ["Our DFT code, r²SCAN+rVV10 single point with Bader charges (9 atoms, 150 k-points): 23 s on 4 vCPUs (Intel Xeon)."]}}